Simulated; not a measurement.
{"formula": "Mg2Pt3Cu", "space_group": "Cmmm", "property": "electric field gradients and quadrupole couplings", "method": {"name": "r²SCAN", "program": "dft", "known_error": "These runs use's own PAW data, which differ from the ground state's."}, "notes": ["The gradients are for atoms at rest. Vzz is the tensor's principal value of largest size. A coupling is the size of eQVzz/h, for the isotope's tabulated quadrupole moment Q (Stone, IAEA, INDC(NDS)-0833, 2021). A site's number counts its element's sites in the structure's order.", "Spin–orbit coupling is left out, which can move the gradients at and beside Pt. In our tests it moved some heavy elements' by next to nothing, and Bi's in Bi₂Se₃ by over half."], "caution": "Some of these results are doubtful; see the notes after them.", "values": {"sites": {"Mg": {"Vzz_1e21_V_per_m2": -0.83, "asymmetry": 0.19, "isotope": "25Mg", "quadrupole_coupling_size_MHz": 4.0, "highest_NQR_line_MHz": 1.19}, "Pt1": {"Vzz_1e21_V_per_m2": -14.7, "asymmetry": 0.95, "Vzz_axis": "along a"}, "Pt2": {"Vzz_1e21_V_per_m2": 20.9, "asymmetry": 0.4, "Vzz_axis": "along c"}, "Cu": {"Vzz_1e21_V_per_m2": -1.59, "asymmetry": 0.54, "isotope": "63Cu", "quadrupole_coupling_size_MHz": 8.43, "highest_NQR_line_MHz": 4.41}}}, "structure": {"cell": {"a": 4.012, "b": 12.144, "c": 3.62}, "sites": [["Mg", "4i", 0, 0.3384, 0], ["Pt", "2c", 0.5, 0, 0.5], ["Pt", "4j", 0, 0.1645, 0.5], ["Cu", "2a", 0, 0, 0]], "relaxed_in": "r²SCAN", "starting_structure": "a guess, made by putting other elements into another crystal's structure, and relaxing or resizing it with learned potentials"}, "ground_state": {"method": "r²SCAN", "program": "dft", "energy_above_hull_meV_per_atom": 0, "magnetic_order": "none"}, "notes_on_the_results": {"notes": ["By Löwdin's projections in the DFT code, Pt1's d orbitals hold 9.30 electrons, and dxy + dx²−y² − (dxz + dyz)/2 − dz² is +0.08, with z along the axis of Vzz; Pt2's d orbitals hold 9.34 electrons, and dxy + dx²−y² − (dxz + dyz)/2 − dz² is −0.10, with z along the axis of Vzz. These counts move charge from anions to cations, so they compare only between sites with like neighbours, and to about 0.03 electron. A positive imbalance makes Vzz more positive, but uneven p orbitals, which aren't counted, often outweigh it.", "The gradient at Pt1 and Pt2 is what is left of large parts that cancel.", "At Mg and Cu, a coarser mesh of k-points may change the gradient by up to a quarter, or by 0.04 × 10²¹ V/m² where it is small.", "We haven't compared a gradient at Pt1 and Pt2 with measurement, so the known error doesn't cover it.", "Where the asymmetry is near 1, Vzz's sign and axis say little."]}, "run_times": {"this_property": ["r²SCAN single point with electric field gradients (6 atoms, 4,500 k-points): 65 s on 4 vCPUs (Intel Xeon).", "r²SCAN single point with electric field gradients on a coarser k-mesh as a check (6 atoms, 2,112 k-points): 24 s on 4 vCPUs (Intel Xeon).", "r²SCAN single point (6 atoms, 972 k-points): 25 s on 4 vCPUs (AMD EPYC).", "Together these used 7.6 vCPU-minutes."]}}